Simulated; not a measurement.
{"formula": "Ba2RhO5", "space_group": "Pnma", "property": "effective masses", "method": {"name": "r²SCAN without spin–orbit coupling or phonons, as the bare bands' conductivity masses, averaged over each edge's carriers at 300 K", "program": "The DFT code and BoltzTraP2 26.3.1"}, "notes": ["A carrier's mass is the harmonic mean over directions.", "The distance to the next band is the least at one k-point, among the states within 0.1 eV of the edge.", "The masses are averaged over magnetic domains.", "The moments are held in their order, which a real crystal may have lost at 300 K. Another order, even of nearly the same energy, can halve or double a heavy mass.", "The remaining notes are on the crystal's structure and ground state.", "r²SCAN can choose the wrong magnetic order, or give one to a crystal that really has none."], "caution": "Some of these results are doubtful; see the notes after them.", "values": {"electron_mass_mₑ": 12, "electron_masses_by_direction_mₑ": {"along a": 5.1, "along c": 28, "along b": 36}, "electron_density_of_states_mass_mₑ": 11, "effective_density_of_conduction_states_at_300_K_per_cm3": 9.4e+20, "distance_to_the_next_conduction_band_of_its_spin_eV": 0.0, "hole_mass_mₑ": 9.3, "hole_masses_by_direction_mₑ": {"along b": 6.0, "along a": 12, "along c": 13}, "hole_density_of_states_mass_mₑ": 8.9, "effective_density_of_valence_states_at_300_K_per_cm3": 6.7e+20, "distance_to_the_next_valence_band_of_its_spin_eV": 0.0}, "structure": {"cell": {"a": 7.322, "b": 5.683, "c": 11.484}, "sites": [["Ba", "4c", 0.019, 0.25, 0.2082], ["Ba", "4c", 0.33, 0.25, 0.9214], ["Rh", "4c", 0.3259, 0.25, 0.566], ["O", "4a", 0, 0, 0], ["O", "4c", 0.2066, 0.25, 0.4143], ["O", "4c", 0.4741, 0.25, 0.6983], ["O", "8d", 0.1777, 0.0083, 0.6205]], "relaxed_in": "r²SCAN", "starting_structure": "a calculated one from the Alexandria database"}, "ground_state": {"method": "r²SCAN", "program": "dft", "energy_above_hull_meV_per_atom": 13, "magnetic_order": "antiferromagnetic"}, "notes_on_the_results": {"notes": ["HSE06 puts a band edge in another valley, so the masses may differ from these.", "The gap of these bands, 0.75 eV, is well under HSE06's, 1.61, so their edges may be other states than the real ones, or have other shapes.", "The magnetic cell is twice as large as the crystal's primitive cell. That folds the bands, so the next band can be the same one, brought from another wavevector.", "The remaining notes are on the crystal's structure and ground state.", "Without a U, the gap in r²SCAN of a compound with moments on an open d shell can be several times too narrow.", "The ground state leaves out spin–orbit coupling, which is strong on Rh, and can change or remove the moments, and with them the order and any gap."], "on_the_method": {"known_error": "We have no test on magnets or on bands as narrow as its electrons' and holes', whose masses depend strongly on the functional, and whose real carriers often hop as small polarons."}}, "run_times": {"this_property": ["r²SCAN single point with band energies, 8 runs (64 atoms, 48 k-points, spin-polarised): from 57 s (bands at 1 k-point) to 11 min (bands at 160 k-points) on 16 vCPUs (Intel Xeon), summing to 50 min.", "BoltzTraP2, band interpolation and Boltzmann transport (64 atoms, 64 bands, 283 irreducible k-points): 7 s on 4 vCPUs (AMD EPYC).", "Together these used 13 vCPU-hours."]}}